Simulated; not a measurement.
{"formula": "Cs4Ca3F10", "space_group": "I4/mmm", "property": "refractive index and optical absorption", "method": {"name": "r²SCAN by independent particles, moved to HSE06's gap, without excitons, local fields, phonons or spin–orbit coupling", "program": "dft", "known_error": "In our tests on 54 crystals with direct gaps over 1.2 eV, it missed the refractive index measured below the gap by 3% on average, while Abbe numbers were about a quarter too high, and absorption near the edge was often only half the measured."}, "notes": ["The onsets rest on HSE06's gap, which is too narrow in such halides, and leave out excitons, which lower a real edge and so take back part of that error. In our tests on five, that gap lay from 1.5 eV under the measured edge of absorption to 0.3 above it.", "The remaining notes are on the crystal's structure and ground state.", "The gap of a halide in r²SCAN is typically 25 to 35% too narrow, by our tests."], "values": {"refractive_index_at_long_wavelengths": 1.5, "electronic_permittivity": 2.26, "refractive_index_at_589_nm": 1.51, "birefringence_at_long_wavelengths": 0.002, "birefringence_at_589_nm": 0.002, "abbe_number": 87, "onset_of_direct_absorption_at_1_per_μm_eV": 8.6, "onset_above_band_gap_eV": 0.2, "onset_of_direct_absorption_at_10_per_μm_eV": 9.64, "direct_absorption_at_589_nm_per_μm": 0, "efficiency_of_an_ideal_solar_cell_0.5_μm_thick_by_direct_absorption_percent": 0.0}, "structure": {"cell": {"a": 4.508, "c": 32.918}, "sites": [["Cs", "4e", 0, 0, 0.2957], ["Cs", "4e", 0, 0, 0.4315], ["Ca", "2a", 0, 0, 0], ["Ca", "4e", 0, 0, 0.1377], ["F", "4c", 0, 0.5, 0], ["F", "4e", 0, 0, 0.0687], ["F", "4e", 0, 0, 0.2056], ["F", "8g", 0, 0.5, 0.1374]], "relaxed_in": "r²SCAN", "starting_structure": "a calculated one from the Alexandria database"}, "ground_state": {"method": "r²SCAN", "program": "dft", "energy_above_hull_meV_per_atom": 0, "magnetic_order": "none"}, "notes_on_the_results": {"notes": ["Every transition is moved up by 1.17 eV, which makes the least direct gap 8.51 eV, as in HSE06. The band gap in HSE06 is 8.41 eV, and without phonons nothing is absorbed between the two.", "The transition across r²SCAN's least direct gap, at Γ, is forbidden or nearly so: its Kane energy 2|p|²/m is under 0.01 eV. The first transition at that point whose mean Kane energy is 1 eV or more lies 0.09 eV higher.", "The polarisations' onsets lie close together: their spread, from where one reaches 1 per μm to where all do, is 0.07 eV.", "Up to 16 eV, the mean ε₂, smoothed by 0.1 eV, has peaks of 3.9 at 11.2 eV, 3.3 at 14.3 eV and 4.3 at 15.4 eV."]}, "run_times": {"this_property": ["HSE06 single point with band energies (17 atoms, 25 k-points, bands at 4 k-points): 10 s on 16 vCPUs (AMD EPYC).", "r²SCAN single point with independent-particle optics (17 atoms, 49 k-points, 158 bands, k·p interpolation between the k-points): 3.2 min on 4 vCPUs (Intel Xeon).", "r²SCAN single point with independent-particle optics (17 atoms, 49 k-points, 1 k-point for the optics, 62 empty bands): 44 s on 4 vCPUs (Intel Xeon).", "Together these used 18 vCPU-minutes."]}}